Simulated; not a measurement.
{"material": "amorphous As₁₅Se₈₅", "nominal_atomic_percent": {"As": 15.0, "Se": 85.0}, "how_its_cells_were_made": "A learned potential (a NEP) cooled 6 melts of about 100 atoms (starting temperature 1200 K) at 0.7 K/ps, under 0.3 GPa, and another, PET-MAD, annealed them. VASP, in r²SCAN+rVV10 without spin, then relaxed each glass's atoms and volume at 0 K. The melts were cooled under a load, which was chosen to bring six trial glasses near their measured densities. So fast a quench leaves more disorder than a real glass has, and the composition may really crystallise or unmix.", "cell": "Number 4 of 6. One cell's values scatter about the glass's.", "atoms_in_the_cell": {"As": 14, "Se": 83}, "structure": {"method": "A learned potential's quench, last relaxed in r²SCAN+rVV10 by our DFT code.", "cubic_cell_side_angstrom": 14.412, "positions_angstrom": {"As": [[7.52, 4.8, 3.61], [9.42, 6.13, 9.58], [12.51, 5.75, 14.03], [0.96, 7.67, 7.4], [10.71, 13.79, 10.41], [6.07, 8.91, 13.42], [9.29, 3.56, 11.93], [6.71, 12.38, 12.84], [8.75, 10.75, 10.08], [4.07, 0.07, 9.6], [1.43, 5.07, 3.75], [12.0, 6.52, 5.9], [5.24, 5.78, 4.34], [13.73, 0.55, 4.77]], "Se": [[5.15, 9.39, 3.23], [5.69, 11.01, 0.13], [5.08, 11.41, 11.33], [0.42, 9.23, 14.09], [3.8, 8.13, 13.71], [2.9, 6.56, 4.89], [7.23, 3.84, 6.86], [9.84, 7.52, 11.51], [6.85, 7.66, 0.93], [11.0, 6.78, 2.72], [13.83, 2.43, 6.25], [12.36, 12.08, 9.91], [3.15, 2.13, 6.31], [2.66, 14.23, 3.29], [5.27, 5.04, 6.79], [14.13, 1.99, 2.88], [4.96, 2.86, 11.6], [6.53, 0.38, 6.84], [5.44, 12.49, 9.28], [13.28, 11.68, 5.27], [8.99, 8.61, 1.16], [4.48, 11.12, 4.62], [14.08, 7.68, 5.39], [1.66, 3.41, 12.27], [1.32, 0.27, 14.2], [3.47, 14.35, 5.49], [8.59, 12.24, 1.81], [2.29, 10.47, 5.29], [7.76, 0.52, 8.84], [8.6, 4.93, 13.78], [10.65, 0.75, 2.67], [7.68, 4.82, 10.66], [1.31, 12.17, 8.77], [10.72, 9.36, 10.32], [3.13, 3.54, 10.34], [11.46, 0.87, 8.67], [0.78, 11.27, 13.04], [8.06, 7.61, 8.24], [13.88, 3.14, 11.62], [8.74, 10.19, 2.9], [9.75, 3.94, 1.18], [11.53, 0.56, 12.35], [3.62, 7.36, 10.07], [13.74, 8.96, 8.56], [7.01, 2.47, 3.85], [12.18, 8.85, 2.51], [10.84, 13.03, 1.68], [0.51, 5.68, 0.03], [3.9, 6.33, 12.27], [12.49, 9.29, 0.23], [0.51, 5.38, 8.03], [11.27, 0.61, 4.89], [1.32, 10.02, 3.24], [5.01, 1.43, 0.89], [9.46, 2.16, 8.74], [8.8, 5.1, 5.62], [4.64, 5.25, 1.92], [12.24, 5.13, 3.91], [13.74, 0.62, 0.99], [11.58, 10.09, 5.84], [1.23, 1.79, 7.61], [0.91, 6.77, 2.06], [13.68, 13.14, 8.23], [8.69, 11.03, 12.48], [2.13, 12.52, 0.15], [12.59, 5.4, 7.96], [6.36, 7.92, 4.6], [7.01, 9.04, 9.76], [7.92, 11.47, 5.96], [0.18, 8.62, 10.73], [7.97, 1.54, 12.22], [11.92, 3.54, 0.34], [14.0, 11.66, 3.05], [3.04, 3.7, 2.58], [12.88, 5.28, 11.67], [4.56, 13.81, 2.0], [9.55, 0.45, 13.62], [7.2, 1.86, 1.57], [2.45, 9.27, 10.55], [4.51, 0.54, 11.91], [2.07, 13.55, 10.52], [7.75, 13.66, 5.16], [10.01, 11.36, 7.05]]}}, "density": {"method": "The volume that VASP's r²SCAN+rVV10 gave after the learned potential's quench.", "known_error": "It was about 4% under the measured density in 32 chalcogenide glasses and films.", "g_per_cm3": 4.22}, "thermal_conductivity": {"method": "Calculated by the harmonic theory of Allen and Feldman, in r²SCAN+rVV10 without spin, by our plane-wave PAW DFT code. That relaxed the cell's atoms again at its volume, to 0.003 eV/Å, and found its force constants by perturbation theory, at 300 eV and Γ. They were interpolated to 4×4×4 wavevectors, with the long-ranged forces of the Born charges. A mode's diffusivity sums its couplings to the others by the heat flux, and we gave that sum's delta function a Gaussian's standard deviation of 0.36 meV, which is four spacings of the lower half of the modes. The modes have Bose–Einstein statistics, and the structure is frozen at every temperature. Anharmonicity, the long free paths of sound waves, any electrons' heat and a film's interfaces are left out.", "known_error": "It usually reads low, and it failed its check on changes. For about 35 chalcogenide glasses and films at room temperature, it gave a median of about 0.75 of the measured value, and 0.6 to 1.15 for eight in ten. Most bulk selenides read about 0.7, as did Ge₂Sb₂Te₅, the best-measured film, while one laboratory's films and two Te-rich glasses mostly read high. It followed the changes among bulk Ge–Ga–Se glasses, but among like tellurides it did worse than assuming none. Other temperatures are unchecked, and many such glasses soften or crystallise below 600 K.", "at_300_k_w_per_m_k": 0.121, "along_x_y_and_z_at_300_k_w_per_m_k": [0.133, 0.131, 0.0992], "by_temperature_w_per_m_k": {"100 K": 0.111, "150 K": 0.117, "200 K": 0.119, "250 K": 0.12, "300 K": 0.121, "400 K": 0.122, "500 K": 0.122, "600 K": 0.122}}, "dielectric_response": {"method": "Perturbation theory in r²SCAN+rVV10 by our DFT code, on one shifted k-point, with the ions' part from the harmonic modes at Γ. One soft mode can dominate that part in a cell.", "known_error": "These weren't checked against measurements, and defect levels in a quenched cell's gap can inflate them. In 99 chalcogenide cells the electronic constant was a median 6% above that of a method in VASP, and the static one 9%.", "electronic_dielectric_constant": 7.34, "static_dielectric_constant": 8.6, "mean_born_charges_e": {"As": 1.43, "Se": -0.24}}, "run_times": ["r²SCAN+rVV10 relaxation, perturbation theory with a field and Allen–Feldman sums in our DFT code (97 atoms): 1,247 s on 16 vCPUs (AMD EPYC)."]}